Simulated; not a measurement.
{"formula": "SrCuZn(PO4)2", "space_group": "P-1", "property": "magnetic ordering temperature, exchange couplings and magnons", "method": {"name": "r²SCAN+U (U = 3 eV on Cu) fit to collinear orders' energies, with a classical Monte Carlo", "program": "The DFT code and UppASD 6.0.2", "known_error": "Our tests had too few crystals with such spins to give its error."}, "notes": ["These values belong to the calculated collinear order, which may well not be the real one, and another order would have others.", "The couplings are from the energies of collinear orders, with the relaxed crystal held. 18 runs were made, in cells of up to 52 atoms. The k-meshes have 16 to 45 points.", "Without a U, this fit gave KCuF₃ five times its measured temperature, so with spins on Cu its temperatures may be far too high.", "The Curie–Weiss temperature is much rougher than an ordering temperature, and can have the wrong sign where couplings compete.", "A coupling's neighbours are the number of such pairs that an atom of its first site has, on average.", "With the same couplings, quantum spins S would have mean-field and Curie–Weiss temperatures (S + 1)/S times as large as these classical ones.", "With a U the couplings and magnons may still be too strong. Classical spins order too low, which can hide that in the temperature.", "The remaining notes are on the crystal's structure and ground state.", "In our tests on ten oxides and oxychlorides of divalent Cu, the gap in r²SCAN with a U missed measured ones by 0.4 eV on average, and was from 1.0 too narrow to 0.4 too wide.", "r²SCAN+U can choose the wrong magnetic order, or give one to a crystal that really has none."], "caution": "Some of these results are doubtful; see the notes after them.", "values": {"neel_temperature_K": null, "mean_field_temperature_K": null, "curie_weiss_temperature_K": 0.035, "model_keeps_the_order": null, "magnon_bandwidth_meV": null, "mean_spins_with_what_they_induce_μB": {"Cu": 1.0}, "chief_couplings": [{"pair": "Cu–Cu", "distance_Å": 2.93, "neighbours": 1, "spins": "opposed", "J_meV": -0.14}, {"pair": "Cu–Cu", "distance_Å": 4.42, "neighbours": 1, "spins": "opposed", "J_meV": -0.2}, {"pair": "Cu–Cu", "distance_Å": 4.57, "neighbours": 1, "spins": "opposed", "J_meV": 0.15}, {"pair": "Cu–Cu", "distance_Å": 5.55, "neighbours": 2, "spins": "parallel", "J_meV": 0.1}]}, "structure": {"cell": {"a": 5.551, "b": 6.693, "c": 9.133, "alpha": 109.18, "beta": 102.07, "gamma": 99.44}, "sites": [["Sr", "2i", 0.2452, 0.2005, 0.4408], ["Cu", "2i", 0.1364, 0.8498, 0.0458], ["Zn", "2i", 0.4978, 0.4037, 0.1407], ["P", "2i", 0.1041, 0.5758, 0.2606], ["P", "2i", 0.3411, 0.0244, 0.7983], ["O", "2i", 0.1206, 0.9319, 0.8562], ["O", "2i", 0.1261, 0.4076, 0.1], ["O", "2i", 0.1501, 0.8013, 0.2488], ["O", "2i", 0.1582, 0.4811, 0.71], ["O", "2i", 0.2429, 0.988, 0.6219], ["O", "2i", 0.3168, 0.5627, 0.3914], ["O", "2i", 0.4445, 0.0997, 0.1772], ["O", "2i", 0.463, 0.2696, 0.906]], "relaxed_in": "r²SCAN+U (U = 3 eV on Cu)", "starting_structure": "a calculated one from the Materials Project"}, "ground_state": {"method": "r²SCAN+U", "program": "dft", "energy_above_hull_meV_per_atom": 9, "magnetic_order": "antiferromagnetic", "kind_of_order_is_decided_in_this_method": false}, "notes_on_the_results": {"notes": ["They are fitted to E = −Σ J e·e over pairs of unit vectors, so a positive J favours parallel spins. There are 7 couplings, out to 7.8 Å, which take in those of longer bonds. Of the couplings, 3 are too small to tell from none, and taken as none. The fit misses the energies by 0.02 meV per spin, where those energies span 0.57 meV per spin. So large a misfit could hide weak couplings that matter, so the results are rough.", "All of one atom's couplings add up to: Cu +0.40 meV. In such a sum each counts as positive where it favours this order. In the model, parallel spins lie 0.20 meV per spin above this order, with the structure held.", "Cooled in UppASD, the model ends in a spiral or canted state, 0.03 meV per spin below this order. That gain is 11.9% of the cooled state's energy. In that state the Cu–Cu pairs at 2.93 Å that are opposed in this order have a mean cosine of −0.31, and the Cu–Cu pairs at 4.57 Å that are opposed in this order have a mean cosine of +0.38. The gain is under twice what the fit misses its own energies by, so it doesn't show which state is really lower.", "In a classical Monte Carlo (UppASD) the cooled state orders at 0.47 K, against 1.8 K in mean field. Since that state isn't the collinear order that was calculated, neither of its temperatures is given as a value. In one direction its order has next to no stiffness, since its layers or chains are hardly coupled or since couplings cancel, and a lone layer or chain of such spins never quite orders. So the Monte Carlo's figure is only an estimate: the temperature at which the order spreads across the finite sample that was simulated, or across one of its layers. Whether and where the real crystal orders would depend on its anisotropy and on quantum fluctuations, which are left out.", "The remaining notes are on the crystal's structure and ground state.", "The magnetic order is undecided, since the lowest states are too close to rank with confidence.", "The gap depends on the order: in r²SCAN+U and on the same k-points, another state, with a net moment of 1.0 μB per formula unit, has a gap that is 0.07 eV narrower."]}, "run_times": {"this_property": ["r²SCAN+U single point, 18 runs (spin-polarised): from 13 s to 32 s (both of those: 52 atoms, 24 k-points) on 16 vCPUs (AMD EPYC), summing to 7.0 min.", "UppASD, classical Heisenberg Monte Carlo temperature scan with the model's ground state (2 spins and 5 couplings per cell, supercells of some thousands of spins): 27 s on 16 vCPUs (Intel Xeon).", "Together these used 2.0 vCPU-hours."]}}